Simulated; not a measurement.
{"formula": "AcWO4F", "space_group": "C2/m", "property": "effective masses", "method": {"name": "r²SCAN without spin–orbit coupling or phonons, as the bare bands' conductivity masses, averaged over each edge's carriers at 300 K", "program": "The DFT code and BoltzTraP2 26.3.1"}, "notes": ["A carrier's mass is the harmonic mean over directions.", "The distance to the next band is the least at one k-point, among the states within 0.1 eV of the edge.", "A density-of-states mass gives the effective density of states at 300 K, and can lie under the conductivity mass where a band isn't parabolic.", "Values are capped at 50 mₑ. A heavier mass is only rough, and the interpolation's noise can make it far too light.", "Coordinates of k are in the reciprocal axes of the conventional cell.", "The remaining notes are on the crystal's structure and ground state.", "In a wide-gap oxide of Ti, V, Nb, Ta, Mo or W, the gap in r²SCAN is typically 0 to 15% below the measured edge of absorption, by our tests."], "caution": "Some of these results are doubtful; see the notes after them.", "values": {"electron_mass_mₑ": 1.6, "electron_masses_by_direction_mₑ": {"along b": 1.4, "at 14° from a": 1.4, "at 14° from the normal to the ab plane": 1.9}, "electron_density_of_states_mass_mₑ": 1.5, "effective_density_of_conduction_states_at_300_K_per_cm3": 4.6e+19, "conduction_bottom_at": "zone-boundary point k = (0, 0, 0.5)", "distance_to_the_next_conduction_band_eV": 0.27, "hole_mass_mₑ": 20, "hole_masses_by_direction_mₑ": {"at 20° from the normal to the ab plane": 12, "at 9° from [10−1]": 18, "along b": "over 50"}, "hole_density_of_states_mass_mₑ": 13, "effective_density_of_valence_states_at_300_K_per_cm3": 1.1e+21, "valence_top_at": "Γ", "distance_to_the_next_valence_band_eV": 0.09}, "structure": {"cell": {"a": 10.264, "b": 7.9, "c": 7.334, "beta": 107.5}, "sites": [["Ac", "4i", 0.2069, 0, 0.1184], ["W", "4i", 0.3515, 0, 0.7297], ["O", "4i", 0.2711, 0, 0.4808], ["O", "4i", 0.4695, 0, 0.2215], ["O", "8j", 0.2008, 0.3228, 0.1565], ["F", "4i", 0.0157, 0, 0.8267]], "relaxed_in": "r²SCAN", "starting_structure": "a calculated one from the Alexandria database"}, "ground_state": {"method": "r²SCAN", "program": "dft", "energy_above_hull_meV_per_atom": 49, "magnetic_order": "none"}, "notes_on_the_results": {"notes": ["Holes, whose edge lies at Γ: 12.4 mₑ at 20° from the normal to the ab plane, 17.9 at 9° from [10−1] and 75 along b, with a harmonic mean of 20.0. Their density-of-states mass, with all bands and valleys, is 12.7 mₑ. At the edge's own wavevector, the next band lies 0.21 eV lower. Among the states within 0.1 eV of the edge, that vertical distance falls to about 0.09 eV."], "on_the_method": {"known_error": "We have no test on bands as narrow as its holes', whose masses depend strongly on the functional, and whose real carriers often hop as small polarons, while in our tests the electrons' masses of 12 semiconductors were 8% off HSE06's."}}, "run_times": {"this_property": ["r²SCAN single point with band energies, 5 runs (14 atoms, 45 k-points): from 13 s (bands at 57 k-points) to 50 s (bands at 320 k-points) on 16 vCPUs (Intel Xeon), summing to 2.4 min.", "BoltzTraP2, band interpolation and Boltzmann transport (14 atoms, 8 bands, 315 irreducible k-points): 5 s on 4 vCPUs (Intel Xeon).", "Together these used 38 vCPU-minutes."]}}